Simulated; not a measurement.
{"formula": "Ti4CSb2N", "space_group": "P-3m1", "property": "plasma frequency and Fermi velocity", "method": {"name": "r²SCAN", "program": "The DFT code and BoltzTraP2 26.3.1", "known_error": "In our tests on 28 metals, its plasma frequencies missed the measured ones by 13% in the median and were mostly too high, most of all in the magnets Fe and FeSn, at 1.7 and 2.6 times the measured."}, "notes": ["BoltzTraP2 interpolated the bands from 198 irreducible k-points. The sums over the Fermi surface are at 300 K, without spin–orbit coupling. The plasma frequency is Drude's, unscreened. All electrons are taken to have one mean free path λ, which isn't calculated. Correlations that make electrons heavier are left out."], "values": {"plasma_frequency_eV": 4.34, "rms_fermi_velocity_1e5_m_per_s": 4.74, "resistivity_times_mean_free_path_1e-16_ohm_m2": 12.9, "lowest_plasma_frequency_eV": 3.23, "highest_plasma_frequency_eV": 4.8, "resistivity_times_mean_free_path_along_best_axis_1e-16_ohm_m2": 10.6, "resistivity_times_mean_free_path_along_worst_axis_1e-16_ohm_m2": 23.5}, "structure": {"cell": {"a": 3.25, "c": 12.858}, "sites": [["Ti", "2d", "1/3", "2/3", 0.0842], ["Ti", "2d", "1/3", "2/3", 0.4218], ["C", "1a", 0, 0, 0], ["Sb", "2d", "1/3", "2/3", 0.7463], ["N", "1b", 0, 0, 0.5]], "relaxed_in": "r²SCAN", "starting_structure": "a calculated one from the Open Quantum Materials Database"}, "ground_state": {"method": "r²SCAN", "program": "dft", "energy_above_hull_meV_per_atom": 74, "magnetic_order": "none"}, "notes_on_the_results": {"notes": ["The plasma frequency is 4.80 eV in the ab plane and 3.23 along c, with a root mean square of 4.34. On their own k-mesh, these sums have 0.47 states per eV and atom at the Fermi level.", "The resistivity times λ is 10.6 × 10⁻¹⁶ Ω m² in the ab plane and 23.5 along c, with a harmonic mean of 12.9."]}, "run_times": {"this_property": ["r²SCAN single point with band energies (8 atoms, 432 k-points, bands at 88 k-points): 12 s on 4 vCPUs (AMD EPYC).", "r²SCAN single point with band energies, 2 runs (8 atoms, 432 k-points): 6 s (bands at 198 k-points) and 11 s (bands at 320 k-points) on 16 vCPUs (AMD EPYC).", "BoltzTraP2, band interpolation and Boltzmann transport, 2 runs (8 atoms, 8 bands): 6 s (88 irreducible k-points) and 6 s (198 irreducible k-points) on 4 vCPUs (Intel Xeon).", "Together these used 6.1 vCPU-minutes."]}}